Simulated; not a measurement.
{"formula": "AgZnAl6", "space_group": "Amm2", "property": "electric field gradients and quadrupole couplings", "method": {"name": "r²SCAN", "program": "dft", "known_error": "In our tests on 74 crystals, 83 quadrupole couplings of various elements lay typically 10% from the measured ones, and within 25% four times in five, though small ones can be far off."}, "notes": ["The gradients are for atoms at rest. Vzz is the tensor's principal value of largest size. A coupling is the size of eQVzz/h, for the isotope's tabulated quadrupole moment Q (Stone, IAEA, INDC(NDS)-0833, 2021). A site's number counts its element's sites in the structure's order."], "caution": "Some of these results are doubtful; see the notes after them.", "structure": {"cell": {"a": 4.051, "b": 7.935, "c": 7.985}, "sites": [["Ag", "2a", 0, 0, 0], ["Zn", "2b", 0.5, 0, 0.2576], ["Al", "2a", 0, 0, 0.5006], ["Al", "2b", 0.5, 0, 0.7473], ["Al", "4d", 0, 0.2477, 0.2504], ["Al", "4e", 0.5, 0.248, 0.5003]], "relaxed_in": "r²SCAN", "starting_structure": "a calculated one from the Alexandria database"}, "values": {"sites": {"Ag": {"Vzz_1e21_V_per_m2": -0.57, "asymmetry": 0.04}, "Zn": {"Vzz_1e21_V_per_m2": -0.35, "asymmetry": 0.99, "isotope": "67Zn", "quadrupole_coupling_size_MHz": 1.03, "highest_NQR_line_MHz": 0.272}, "Al1": {"Vzz_1e21_V_per_m2": 0.43, "asymmetry": 0.96, "Vzz_axis": "along a", "isotope": "27Al", "quadrupole_coupling_size_MHz": 1.51, "highest_NQR_line_MHz": 0.403}, "Al2": {"Vzz_1e21_V_per_m2": -0.38, "asymmetry": 0.96, "Vzz_axis": "along b", "isotope": "27Al", "quadrupole_coupling_size_MHz": 1.33, "highest_NQR_line_MHz": 0.356}, "Al3": {"Vzz_1e21_V_per_m2": -0.58, "asymmetry": 0.86, "Vzz_axis": "towards a neighbouring Al", "isotope": "27Al", "quadrupole_coupling_size_MHz": 2.06, "highest_NQR_line_MHz": 0.557}, "Al4": {"Vzz_1e21_V_per_m2": 0.47, "asymmetry": 0.72, "Vzz_axis": "towards a neighbouring Zn", "isotope": "27Al", "quadrupole_coupling_size_MHz": 1.68, "highest_NQR_line_MHz": 0.465}}}, "ground_state": {"method": "r²SCAN", "program": "dft", "energy_above_hull_meV_per_atom": 58, "magnetic_order": "none"}, "notes_on_the_results": {"notes": ["By Löwdin's projections, Al1's p orbital along the axis of Vzz holds 0.74 electrons, and the two across it 0.73 each on average; Al3's p orbital along the axis of Vzz holds 0.73 electrons, and the two across it 0.79 each on average; Al4's p orbital along the axis of Vzz holds 0.84 electrons, and the two across it 0.72 each on average. These counts move charge from anions to cations, so they compare only between sites with like neighbours, and to about 0.03 electron. In our tests an imbalance of under 0.2 electron followed the gradient poorly.", "At Ag and Zn, a coarser mesh of k-points may change the gradient by up to a quarter, or by 0.04 × 10²¹ V/m² where it is small.", "Where the asymmetry is near 1, Vzz's sign and axis say little."]}, "run_times": {"this_property": ["r²SCAN single point with electric field gradients, 2 runs (8 atoms): 7 s (1,440 k-points) and 20 s (3,146 k-points) on 16 vCPUs (AMD EPYC).", "r²SCAN single point (8 atoms, 700 k-points): 27 s on 4 vCPUs (AMD EPYC).", "Together these used 9.0 vCPU-minutes."]}}